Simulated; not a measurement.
{"material": "amorphous SiO₂/largely crystalline HfO₂ with an oxide layer of 50% Ba and 50% La, at 3.6×10¹⁴ cations/cm²", "family": "thinner and thicker dipole layers between amorphous silica and largely crystalline hafnia", "design": {"dopant": "La", "codopant": "Ba", "share": 50, "cations": 4}, "added_cations_1e14_per_cm2": {"Ba": 1.81, "La": 1.81}, "method": "Learned potentials made this structure. NEP89 quenched the two films, and PET-MAD relaxed them, and then, with every mass set to 25 u, melted the middle of the stack at 5000 K, held it at 3200 K for 4.5 ps, cooled it to 1400 K in 9 ps and then to 100 K, and relaxed it. r²SCAN at 500 eV (PAW, Γ point, dipole correction) then relaxed it for up to 12 steps, towards 0.12 eV/Å. Atoms tagged 0 stayed where the potentials put them, and those tagged 2 moved as one body. The undoped stacks' and crystalline oxides' values were calculated beforehand in the DFT code, with the same PAW files. A threshold shift is the vacuum step of a blank, which is the same stack with a layer of HfO₂, less this stack's. The blank's layer has as many cations as this one. What HSE06 adds to the blank is taken from a blank with eight. No cell was tested for whether bonds still join the silica to the hafnia.", "check_against_measurements": "At this dose the method failed its check. With La, Al and Y, mean shifts from the blank were 0.165 V off, where predicting no shift gives 0.166, though the three came out in the measured order. From the stack with no layer, which wasn't the check's zero, they were 0.05 V off. The measured values were interpolated or scaled from other doses, and the other elements and quantities are unchecked at this one. No measured shift was compared for Ba. Measured with La alone, in other stacks: −55 mV for each 10¹⁴/cm² (Suarez-Segovia et al., IEEE Electron Device Letters), and −0.35 V from a cap of unknown dose (Sato et al., VLSI Symposium 2008).", "limits": "There is no silicon channel, gate metal or fixed charge, and the layer was put at the interface by hand. The potentials have no explicit long-range electrostatics. PET-MAD's energies favour large dipoles more than r²SCAN's do, so it probably exaggerates differences between layers. The slab's free faces can set its gap. The melt's height is fixed by an assumed volume for each oxide, which the added thickness mostly repeats.", "note": "This is one small glass. Its step scatters from glass to glass by 0.6 to 1.2 V, depending on the layer, so only the mean of many is a prediction. A state's shares are as the DFT code divides it among the atoms, and another division would give other shares.", "zero_of_the_shifts": "The blank only adds HfO₂ to HfO₂, which should shift nothing, yet its vacuum step lies 0.21 ± 0.05 V from that of the stack with no layer, for an unknown cause. So the zero of these shifts is unsure by about that much, and those from the blank were mostly more negative than the measured ones.", "threshold_shift_of_all_cells_V": {"mean": -0.642, "standard_error": 0.069, "cells": 128, "mean_from_the_stack_with_no_layer": -0.429}, "r2SCAN": {"vacuum_step_hafnia_less_silica_eV": -1.552, "slab_gap_eV": 4.362, "highest_filled_state_shares": {"Si": 0.02, "O": 0.95, "Hf": 0.02, "Ba": 0.0, "La": 0.0}, "lowest_empty_state_shares": {"Si": 0.0, "O": 0.4, "Hf": 0.6, "Ba": 0.0, "La": 0.0}, "threshold_shift_V": 0.218, "largest_force_left_eV_per_angstrom": 0.111, "dopants": {"Ba": {"effective_coordination_number": 6.83, "oxygen_bond_angstrom": 2.781, "share_of_its_oxygens_on_Si": 0.64, "share_of_its_oxygens_on_Hf": 0.5}, "La": {"effective_coordination_number": 5.75, "oxygen_bond_angstrom": 2.468, "share_of_its_oxygens_on_Si": 0.45, "share_of_its_oxygens_on_Hf": 0.55}}, "Si_O_Si_bridges": 43, "oxygens_on_one_Si": 10, "O_O_bonds": 0}, "structure_from_the_learned_potentials": {"cell_angstrom": [10.5, 10.5, 28.0], "elements": "Si O O Si Si O O O O Si O O O Si O Si O Si O O O O Si O Si Si Si Si O O Si O O O Si Si Si Si O O O O Si O O O Si O O O O O O O O Si O O O O O O O O O Si O Si O Si O Si O O O Hf O O Hf O Hf Hf Hf O O Hf Hf O Hf O O O Hf O Hf O O O O O Hf Hf O O Hf O Hf O O O O O O Hf Hf O O Hf O O O O O Hf O Hf O O O Hf O Hf O O O Hf Hf O O Hf O O O O Ba O O La La O O O Ba", "tags": "011110101110101011011100011100110011010010000101001111111101111000100001212211212121211222211211112122212211112111122122121122222212211212112121111111111", "positions_angstrom": [[6.169, 8.598, 8.482], [10.077, 10.17, 11.88], [9.888, 3.181, 9.756], [8.853, 0.745, 11.606], [0.706, 10.185, 13.029], [3.147, 6.063, 6.723], [5.02, 5.816, 11.456], [7.966, 6.501, 5.979], [5.595, 7.922, 9.831], [8.425, 6.474, 12.038], [0.747, 1.185, 13.526], [3.481, 0.656, 8.142], [9.075, 2.348, 12.074], [1.668, 5.991, 7.413], [8.828, 6.535, 13.575], [1.436, 3.488, 6.114], [1.943, 7.489, 15.291], [0.503, 8.247, 15.535], [7.749, 8.847, 8.673], [3.969, 0.794, 17.373], [4.83, 1.091, 10.191], [2.662, 9.06, 9.934], [9.06, 3.06, 6.459], [9.16, 4.525, 7.104], [2.323, 1.757, 8.33], [9.753, 3.65, 11.315], [4.844, 4.462, 12.336], [1.443, 7.947, 9.758], [2.502, 4.258, 5.1], [5.231, 5.897, 5.323], [9.039, 7.996, 9.299], [9.279, 0.665, 15.536], [0.892, 1.212, 8.852], [1.892, 6.64, 8.893], [5.468, 7.327, 11.32], [2.086, 3.477, 12.783], [6.396, 6.218, 6.467], [2.807, 8.668, 11.539], [6.425, 4.864, 7.404], [9.197, 1.808, 7.493], [8.753, 4.936, 11.487], [5.918, 7.503, 7.322], [6.14, 3.351, 6.827], [2.119, 2.193, 6.778], [5.834, 2.175, 7.896], [2.935, 2.792, 9.438], [3.899, 4.96, 5.75], [4.318, 8.298, 11.988], [10.445, 3.09, 5.519], [4.702, 3.563, 6.078], [2.254, 9.813, 12.552], [2.886, 2.179, 12.001], [8.961, 7.442, 10.822], [0.815, 3.352, 17.012], [5.799, 3.936, 13.525], [3.89, 2.342, 10.69], [4.999, 3.4, 11.107], [8.904, 0.805, 9.954], [7.493, 2.953, 5.944], [3.256, 4.599, 12.734], [6.895, 7.249, 12.102], [0.058, 8.647, 9.267], [3.471, 8.757, 17.08], [9.209, 6.753, 8.31], [0.376, 6.528, 6.492], [5.028, 0.92, 8.561], [7.613, 0.378, 12.558], [9.854, 1.72, 8.975], [5.696, 10.062, 8.061], [9.309, 6.097, 6.862], [1.32, 4.409, 7.473], [3.502, 7.654, 15.819], [7.377, 10.344, 21.082], [3.879, 3.762, 17.24], [2.123, 2.609, 22.847], [5.628, 3.98, 21.372], [7.815, 0.927, 17.877], [9.439, 7.903, 15.851], [3.879, 6.564, 22.475], [8.978, 6.417, 18.696], [2.127, 3.979, 21.374], [3.807, 7.673, 18.836], [9.126, 9.231, 21.375], [5.531, 9.038, 19.108], [5.63, 5.419, 22.898], [7.338, 2.671, 18.729], [2.118, 4.946, 17.501], [7.376, 7.819, 20.89], [0.379, 6.566, 22.475], [0.374, 7.818, 20.89], [9.127, 7.86, 22.848], [5.496, 6.474, 18.924], [0.215, 7.414, 18.722], [5.629, 0.169, 22.897], [0.343, 2.096, 15.271], [2.157, 8.993, 19.296], [6.938, 6.401, 16.845], [0.043, 0.709, 18.106], [2.124, 7.859, 22.85], [9.267, 3.384, 14.945], [2.126, 9.23, 21.376], [7.379, 6.565, 22.474], [3.872, 7.818, 20.891], [7.317, 9.018, 17.151], [0.377, 1.316, 22.472], [0.377, 10.343, 21.084], [0.475, 2.484, 18.82], [2.164, 6.444, 18.925], [2.108, 3.837, 19.225], [0.503, 6.069, 17.096], [0.373, 2.567, 20.888], [2.225, 1.343, 19.118], [0.671, 8.902, 17.09], [9.165, 10.04, 17.171], [5.55, 5.05, 17.466], [9.127, 0.169, 22.898], [3.87, 2.567, 20.889], [5.918, 0.03, 17.516], [0.379, 5.095, 21.085], [2.128, 0.168, 22.899], [1.701, 0.725, 15.977], [5.624, 2.61, 22.843], [9.174, 3.42, 19.192], [3.942, 2.369, 18.76], [2.13, 5.417, 22.9], [3.878, 1.316, 22.473], [9.124, 2.61, 22.844], [3.877, 5.094, 21.084], [5.625, 7.86, 22.846], [9.127, 3.981, 21.372], [5.701, 1.398, 19.017], [7.378, 1.317, 22.471], [3.876, 10.343, 21.085], [7.027, 3.712, 17.014], [6.096, 0.611, 15.575], [5.626, 9.231, 21.374], [2.115, 10.392, 17.72], [7.373, 2.57, 20.888], [5.625, 3.875, 19.217], [7.321, 7.567, 18.615], [9.128, 5.419, 22.898], [9.18, 8.914, 19.092], [7.378, 5.096, 21.082], [3.776, 6.275, 16.775], [3.693, 0.912, 14.471], [0.37, 9.15, 14.209], [1.849, 3.233, 14.358], [8.956, 5.476, 15.984], [7.435, 2.198, 14.264], [4.623, 8.081, 14.825], [0.735, 3.889, 11.962], [1.611, 7.527, 11.37], [7.16, 8.672, 14.361]]}, "structure_after_r2SCAN": {"cell_angstrom": [10.5, 10.5, 28.0], "elements": "Si O O Si Si O O O O Si O O O Si O Si O Si O O O O Si O Si Si Si Si O O Si O O O Si Si Si Si O O O O Si O O O Si O O O O O O O O Si O O O O O O O O O Si O Si O Si O Si O O O Hf O O Hf O Hf Hf Hf O O Hf Hf O Hf O O O Hf O Hf O O O O O Hf Hf O O Hf O Hf O O O O O O Hf Hf O O Hf O O O O O Hf O Hf O O O Hf O Hf O O O Hf Hf O O Hf O O O O Ba O O La La O O O Ba", "tags": "011110101110101011011100011100110011010010000101001111111101111000100001212211212121211222211211112122212211112111122122121122222212211212112121111111111", "positions_angstrom": [[6.169, 8.598, 8.482], [10.112, 10.397, 11.83], [9.893, 3.227, 9.679], [8.843, 0.908, 11.573], [0.805, 10.512, 12.903], [3.147, 6.063, 6.723], [5.188, 5.865, 11.185], [7.966, 6.501, 5.979], [5.587, 8.079, 9.865], [8.427, 6.597, 12.015], [0.866, 1.529, 13.344], [3.481, 0.656, 8.142], [9.103, 2.51, 12.005], [1.668, 5.991, 7.413], [8.891, 6.716, 13.533], [1.436, 3.488, 6.114], [2.14, 7.989, 15.157], [0.659, 8.665, 15.454], [7.749, 8.847, 8.673], [4.145, 1.357, 17.232], [4.829, 1.106, 10.185], [2.689, 9.054, 9.855], [9.06, 3.06, 6.459], [9.16, 4.525, 7.104], [2.323, 1.757, 8.33], [9.782, 3.786, 11.208], [4.91, 4.583, 12.124], [1.442, 7.973, 9.718], [2.502, 4.258, 5.1], [5.231, 5.897, 5.323], [9.051, 8.03, 9.261], [9.409, 1.063, 15.295], [0.892, 1.212, 8.852], [1.892, 6.64, 8.893], [5.479, 7.41, 11.309], [2.149, 3.688, 12.588], [6.396, 6.218, 6.467], [2.784, 8.744, 11.48], [6.425, 4.864, 7.404], [9.197, 1.808, 7.493], [8.778, 5.065, 11.445], [5.918, 7.503, 7.322], [6.14, 3.351, 6.827], [2.119, 2.193, 6.778], [5.834, 2.175, 7.896], [2.97, 2.839, 9.367], [3.899, 4.96, 5.75], [4.239, 8.244, 11.985], [10.445, 3.09, 5.519], [4.702, 3.563, 6.078], [2.301, 10.02, 12.37], [2.95, 2.34, 11.919], [8.947, 7.563, 10.805], [1.023, 3.927, 16.784], [5.812, 4.154, 13.378], [3.944, 2.419, 10.609], [5.101, 3.442, 10.975], [8.839, 0.874, 9.928], [7.493, 2.953, 5.944], [3.308, 4.806, 12.399], [6.886, 7.352, 12.144], [0.067, 8.677, 9.2], [3.649, 9.322, 16.906], [9.209, 6.753, 8.31], [0.376, 6.528, 6.492], [5.028, 0.92, 8.561], [7.607, 0.573, 12.52], [9.854, 1.72, 8.975], [5.696, 10.062, 8.061], [9.309, 6.097, 6.862], [1.32, 4.409, 7.473], [3.688, 8.229, 15.647], [7.566, 10.972, 20.875], [4.07, 4.342, 17.059], [2.312, 3.236, 22.641], [5.816, 4.608, 21.166], [8.001, 1.491, 17.689], [9.591, 8.333, 15.768], [4.068, 7.191, 22.268], [9.181, 6.993, 18.598], [2.316, 4.606, 21.168], [4.007, 8.256, 18.654], [9.315, 9.858, 21.168], [5.708, 9.631, 18.934], [5.818, 6.046, 22.692], [7.521, 3.239, 18.529], [2.322, 5.522, 17.282], [7.564, 8.446, 20.684], [0.568, 7.193, 22.268], [0.563, 8.445, 20.684], [9.316, 8.487, 22.642], [5.688, 7.059, 18.733], [0.411, 7.982, 18.559], [5.817, 0.796, 22.691], [0.519, 2.486, 15.111], [2.348, 9.584, 19.107], [7.167, 6.936, 16.684], [0.229, 1.356, 17.77], [2.313, 8.486, 22.644], [9.436, 3.762, 14.826], [2.315, 9.857, 21.17], [7.567, 7.192, 22.268], [4.06, 8.445, 20.685], [7.484, 9.566, 16.989], [0.566, 1.943, 22.266], [0.566, 10.97, 20.878], [0.658, 3.094, 18.598], [2.381, 7.027, 18.708], [2.275, 4.448, 19.016], [0.696, 6.648, 16.913], [0.562, 3.194, 20.682], [2.377, 1.949, 18.924], [0.841, 9.434, 16.943], [9.327, 10.573, 16.988], [5.745, 5.62, 17.273], [9.316, 0.796, 22.692], [4.059, 3.194, 20.682], [6.094, 0.59, 17.37], [0.567, 5.722, 20.879], [2.316, 0.795, 22.692], [1.931, 1.131, 15.731], [5.813, 3.238, 22.637], [9.353, 4.014, 18.967], [4.116, 2.948, 18.565], [2.318, 6.044, 22.693], [4.066, 1.944, 22.266], [9.313, 3.238, 22.638], [4.066, 5.721, 20.878], [5.813, 8.487, 22.64], [9.316, 4.608, 21.166], [5.887, 1.998, 18.841], [7.566, 1.944, 22.265], [4.065, 10.97, 20.878], [7.194, 4.246, 16.802], [6.249, 1.078, 15.431], [5.815, 9.858, 21.167], [2.29, 10.971, 17.538], [7.561, 3.197, 20.681], [5.83, 4.476, 19.017], [7.521, 8.116, 18.435], [9.317, 6.046, 22.692], [9.384, 9.51, 18.908], [7.567, 5.723, 20.876], [4.021, 6.848, 16.55], [3.918, 1.081, 14.225], [0.479, 9.525, 14.116], [1.963, 3.598, 14.18], [9.165, 5.863, 15.857], [7.56, 2.592, 14.157], [4.761, 8.761, 14.646], [0.779, 4.061, 11.784], [1.549, 7.642, 11.351], [7.387, 9.036, 14.247]]}, "run_times": ["melt and quench of 2 cells with the learned potential PET-MAD, 64 runs (153 atoms): 1,863 to 4,908 s each on 4 vCPUs (AMD EPYC, Intel Xeon).", "r²SCAN relaxation, 128 runs (153 atoms): 119 to 816 s each on 16 vCPUs (AMD EPYC, Intel Xeon).", "HSE06 single point, 4 runs (153 atoms): 329 to 444 s each on 16 vCPUs (AMD EPYC)."]}